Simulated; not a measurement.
{"formula": "MnFeSbO6", "space_group": "P4_2nm", "property": "effective masses", "method": {"name": "r²SCAN+U without spin–orbit coupling or phonons, as the bare bands' conductivity masses, averaged over each edge's carriers at 300 K", "program": "The DFT code and BoltzTraP2 26.3.1"}, "notes": ["A carrier's mass is the harmonic mean over directions.", "The distance to the next band is the least at one k-point, among the states within 0.1 eV of the edge.", "The masses are averaged over magnetic domains.", "The moments are held in their order, which a real crystal may have lost at 300 K. Another order, even of nearly the same energy, can halve or double a heavy mass.", "These masses can depend strongly on the U, and with the same U two codes differed by a quarter in one of our tests. Real carriers in such a crystal may hop as small polarons, which are left out.", "The remaining notes are on the crystal's structure and ground state.", "In our tests on oxides, the gap in r²SCAN with a U missed measured ones by 0.5 eV on average, and was about as often too wide as too narrow.", "r²SCAN+U can choose the wrong magnetic order, or give one to a crystal that really has none."], "caution": "Some of these results are doubtful; see the notes after them.", "structure": {"cell": {"a": 4.563, "c": 9.05}, "sites": [["Mn", "2a", 0, 0, 0], ["Fe", "2a", 0, 0, 0.3322], ["Sb", "2a", 0, 0, 0.6654], ["O", "4c", 0.192, 0.192, 0.1604], ["O", "4c", 0.1896, 0.1896, 0.8381], ["O", "4c", 0.2028, 0.2028, 0.501]], "relaxed_in": "r²SCAN+U (U = 1.7 eV on Mn and 2.5 eV on Fe)", "starting_structure": "a guess, made by putting other elements into another crystal's structure, and relaxing or resizing it with learned potentials"}, "values": {"electron_mass_mₑ": 3.5, "electron_masses_by_direction_mₑ": {"in the ab plane": 2.6, "along c": 12}, "electron_density_of_states_mass_mₑ": 6.4, "effective_density_of_conduction_states_at_300_K_per_cm3": 4.1e+20, "distance_to_the_next_conduction_band_of_its_spin_eV": 0.0, "hole_mass_mₑ": 1.7, "hole_masses_by_direction_mₑ": {"in the ab plane": 1.6, "along c": 2.0}, "hole_density_of_states_mass_mₑ": 1.7, "effective_density_of_valence_states_at_300_K_per_cm3": 5.4e+19, "distance_to_the_next_valence_band_of_its_spin_eV": 0.26}, "ground_state": {"method": "r²SCAN+U", "program": "dft", "energy_above_hull_meV_per_atom": 8, "magnetic_order": "antiferromagnetic"}, "notes_on_the_results": {"notes": ["The magnetic cell is twice as large as the crystal's primitive cell. That folds the bands, so the next band can be the same one, brought from another wavevector."], "on_the_method": {"known_error": "We have no test on magnets or on bands as narrow as its electrons', whose masses depend strongly on the functional and the U, and whose real carriers often hop as small polarons."}}, "run_times": {"this_property": ["r²SCAN+U single point with band energies, 7 runs (36 atoms, 128 k-points, spin-polarised): from 54 s (bands at 1 k-point) to 6.3 min (bands at 320 k-points) on 16 vCPUs (AMD EPYC), summing to 24 min.", "BoltzTraP2, band interpolation and Boltzmann transport (36 atoms, 16 bands, 580 irreducible k-points): 24 s on 4 vCPUs (Intel Xeon).", "Together these used 6.5 vCPU-hours."]}}